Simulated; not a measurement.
{"formula": "CsSmMnSe3", "space_group": "Cmcm", "property": "orbital make-up of the electronic states", "method": {"name": "r²SCAN+rVV10, with Löwdin's projections of the states", "program": "our DFT code", "known_error": "In our tests on 61 crystals, our DFT code and VASP agreed within 0.05 eV on a centre and 1 point on a share nine times in ten, but another choice of orbitals often changes a share by 10 to 60% of itself, and typically moves a centre by 0.1 eV, or by 0.3 for an early metal's d and 0.7 for a metal's p."}, "notes": ["Our DFT code projects the states on free atoms' orbitals, made orthogonal by Löwdin's method, and our own script averages over energy, so counts and shares are approximate.", "A shell's centre is the mean energy of the middle 80% of its filled states, over all its element's atoms, and its marks are the means around their 10% and 90% points. Its count includes its share of the bonds, so a formally empty shell has one too.", "Energies are from the valence-band top, and states are counted down to −12 eV, or −17 for Cs 5p, Sm 5d and Se 4p. A shell may have gaps between its marks, so its centre is a mean and needn't be a level. Weight in a distant band can pull a mark far out, and the centre too.", "The shares of the highest filled and the lowest empty state are means over any states that are degenerate with them. Those within 0.3 eV can differ, since a flatter band nearby can outweigh that state.", "The rest of the states lies in shells that aren't named, such as most elements' outer s, or in no orbital, as between the atoms. Most metals' empty p shells aren't projected on, so their neighbours' counts and shares take in part of that weight.", "The empty d shell of Cs isn't projected on, so the other atoms' shares take in part of that weight.", "The d shell of Sm is wide enough to take in part of the neighbours' states, so its weight in the filled states can be too high.", "These states are calculated without spin–orbit coupling, which would split Cs 5p and Se 4p.", "The remaining notes are on the crystal's structure and ground state.", "Sm is calculated as trivalent, with its 4f electrons held in the core, so their moment and levels are left out. Its PAW file is pslibrary's, regenerated with an added f projector that was set by agreement with VASP.", "Sm's empty 4f level may really lie below the conduction band, and narrow the gap.", "Without a U, the gap in r²SCAN+rVV10 of a compound with moments on an open d shell can be several times too narrow.", "r²SCAN+rVV10 can choose the wrong magnetic order, or give one to a crystal that really has none."], "structure": {"cell": {"a": 4.231, "b": 15.733, "c": 11.189}, "sites": [["Cs", "4c", 0, 0.2606, 0.25], ["Sm", "4a", 0, 0, 0], ["Mn", "4c", 0, 0.5403, 0.25], ["Se", "4c", 0, 0.947, 0.25], ["Se", "8f", 0, 0.3786, 0.5593]], "relaxed_in": "r²SCAN+rVV10", "starting_structure": "a measured one from the Crystallography Open Database"}, "values": {"filled_shells": {"Cs 5p": {"electrons_per_atom": 6.0, "centre_eV": -7.95, "lower_mark_eV": -8.2, "upper_mark_eV": -7.8}, "Sm 5d": {"electrons_per_atom": 1.9, "centre_eV": null, "lower_mark_eV": null, "upper_mark_eV": -0.9}, "Mn 3d": {"electrons_per_atom": 5.4, "centre_eV": -2.49, "lower_mark_eV": -3.5, "upper_mark_eV": -0.6}, "Se 4p": {"electrons_per_atom": 4.9, "centre_eV": -1.87, "lower_mark_eV": -3.5, "upper_mark_eV": -0.5}}, "shares_within_0.3_eV_of_the_valence_band_top_percent": {"Se 4p": 71, "Mn 3d": 23, "Sm 5d": 2, "the rest": 4}, "shares_within_0.3_eV_of_the_conduction_band_bottom_percent": {"Mn 3d": 43, "Sm 5d": 41, "Se 4p": 8, "the rest": 8}, "shares_of_the_highest_filled_state_percent": {"Se 4p": 75, "Mn 3d": 20, "Sm 5d": 2, "the rest": 4}, "shares_of_the_lowest_empty_state_percent": {"Sm 5d": 47, "Mn 3d": 42, "Se 4p": 5, "the rest": 6}}, "ground_state": {"method": "r²SCAN+rVV10", "program": "our DFT code", "energy_above_hull_meV_per_atom": 0, "magnetic_order_without_4f_moments": "antiferromagnetic"}, "notes_on_the_results": {"notes": ["Part of Sm 5d lies far down, among the s bands, which pull its lower mark down to −10.4 eV, and can pull its centre too, which comes out at −2.84 eV, so neither is given as a value.", "The highest energy at which Cs 5p holds most of the states is −7.66 eV, and the next band begins 3.40 eV above that."]}, "run_times": {"this_property": ["Our DFT code, r²SCAN+rVV10 single point with density of states (24 atoms, 36 k-points, 245-point k-mesh for the density of states, spin-polarised): 3.1 min on 16 vCPUs (AMD EPYC)."]}}